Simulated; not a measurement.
{"film": "amorphous SiO₂ of low density", "guest": "Fe", "charge": "+1", "method": "Plane-wave PAW DFT in our DFT code, at Γ, in fixed periodic cells with one added atom of the guest. Many starts were proposed by a learned potential, and r²SCAN found every structure here, with a cutoff of 330 eV, coarse grids and a held total spin. Energies are single points at those structures, with a free spin and the program's search for lower electronic states, in r²SCAN, r²SCAN+rVV10 and PBEsol at 570 eV, and in HSE06 and DD-PBE0 at 510 eV. (The cutoffs are smooth, and the program's warnings quote their upper ends, 10% higher.) Another method may prefer another site, spin or path than r²SCAN's. DD-PBE0 is PBE0 with 1/ε∞ of exact exchange, here 0.51. A full shell with a wide gap was tested for a magnetic state only in r²SCAN. There is no spin–orbit coupling, and no thermal or zero-point term. A cell's highest filled and lowest empty Kohn–Sham levels are given where they lie at the guest, shifted for its images, which can put them outside the gap.", "cells": "The film is modelled by 5 periodic cells, with no surface, which were chosen from 12 for a low energy and a wide gap. Each was built from chosen groups, with no dangling bond, by Wooten, Winer and Weaire's bond switching on our own rough springs, at a chosen 1.8 g/cm³, so its chemistry is assumed, and a deposited film has more defects. The learned potential PET-MAD-S 1.6 then relaxed each, with or without a brief anneal, and kept whichever of 60 or more local disturbances lowered it, and r²SCAN+rVV10 relaxed it to zero stress. This record uses 2 of them.", "check_against_measurements": "This film and charge haven't been checked. In the method's main check, which it missed, singly charged ions' barriers in SiO₂ and As₂Se₃ were about a quarter too low. Six looser comparisons were from 56% too low to 31% too high, and four disputed or doubtful measurements were missed by factors of 2 to 9.", "known_errors": "Cells' barriers scatter by a median 21% of their mean. A missed chain leaves a barrier too high, and a missed site too low. Searched twice as hard from another seed, 11 barriers under 2.8 eV moved by a mean of 7% (37% at worst). Higher ones are usually too high: 11 moved by a mean of 12% (39% at worst), mostly downwards. The RPA, at r²SCAN's structures, differed from 113 full shells' barriers by a mean of 4%, and VASP's r²SCAN from 14 barriers by 1%. In cells four times as large, 9 barriers at charge +1 moved by a mean of 1.4%, and 3 other saddles weren't found again. Real films have rarer and deeper traps, and other defects, than a few small cells do.", "film_alone": {"atoms_in_a_cell": {"Si": 36, "O": 72}, "density_g_per_cm3": 1.97, "r²SCAN_permittivity_at_Γ_as_a_median_of_three_cells": {"static": 3.31, "optical": 1.98}, "gap_at_Γ_eV": {"r²SCAN": 6.48, "r²SCAN+rVV10": 6.36, "PBEsol": 5.73, "HSE06": 7.53, "DD-PBE0": 10.99}}, "definitions": "A cell's barrier is the highest top on the lowest chain of hops found that takes the guest from its lowest site to a site at least 10 Å away, and counts from the lowest site. The search, in r²SCAN, pulled the guest from the low sites in many directions, ran elastic bands between some of them, converged the saddles that mattered, and relaxed to both sides of each. The other methods were run only at the first site and r²SCAN's one or two highest tops, so they can miss their own highest. It's that atom's own barrier, with no field and no other defect. The charge is the whole cell's, and the barrier has no correction for its images. The film's strain energy is that of its atoms as they stand, with the guest taken away, over the untouched film. Its lasting change compares the last site with the first, each emptied and relaxed. Two of the film's atoms count as bonded up to 0.33 Å over their covalent radii's sum, unless both are Si, Ge, B or P and they share two or more N, O or C neighbours. A bond is listed as broken or made only if their distance also changes by over 0.5 Å, and a metal's contacts with metals, Si or Ge aren't listed.", "this_charge's_mean_energy_over_the_stablest_at_mid-gap_eV": {"r²SCAN": 0.0, "HSE06": 0.0}, "mean_barrier_eV": {"r²SCAN": 0.76, "r²SCAN+rVV10": 0.76, "PBEsol": 0.69, "HSE06": 0.75, "DD-PBE0": 0.77}, "methods_spread_percent_of_r²SCAN's": 11, "methods_agree_on_the_cells'_order": true, "rates": {"about": "log₁₀ of the rate a second of such a move, from each method's mean barrier, with an assumed prefactor of 10¹³ a second, no field, and the film and the charge unchanged. An error of 0.2 eV is 1.5 powers of ten at 400 °C.", "100 °C": {"r²SCAN": 2.7, "r²SCAN+rVV10": 2.7, "PBEsol": 3.7, "HSE06": 2.9, "DD-PBE0": 2.6, "r²SCAN's_slowest_and_fastest_cells": [2.5, 2.8]}, "400 °C": {"r²SCAN": 7.3, "r²SCAN+rVV10": 7.3, "PBEsol": 7.8, "HSE06": 7.4, "DD-PBE0": 7.2, "r²SCAN's_slowest_and_fastest_cells": [7.2, 7.4]}}, "by_cell": {"cell 1": {"search": "252 pulls and 10 bands met 77 sites and 26 converged saddles, in 6,602 force calls, of which the last 3,798 gained little or nothing.", "barrier_eV": {"r²SCAN": 0.75, "r²SCAN+rVV10": 0.74, "PBEsol": 0.66, "HSE06": 0.78, "DD-PBE0": 0.88}, "r²SCAN": {"lowest_site": {"film's_bonds_changed": "none", "neighbours_Å": "O 1.95, O 2.05, O 2.28", "guest's_Bader_charge_e": 0.85, "cell's_moment_μB": 3.0, "guest's_Hirshfeld_moment_μB": 2.92, "highest_filled_level": {"over_the_film's_valence_edge_eV": 3.0, "share_on_the_guest": 0.85}, "lowest_empty_level": {"over_the_film's_valence_edge_eV": 5.07, "share_on_the_guest": 0.79}, "film's_strain_energy_eV": 0.63, "atoms_within_3.6_Å_of_the_guest_xyz": "O -1.05 0.89 1.38; O 1.76 -0.23 -1.02; O -0.47 -0.35 -2.20; Si 1.13 -0.16 -2.55; Si -2.68 0.47 1.43; O -2.72 -1.05 0.96; Si -0.41 2.25 2.12; O 0.99 -2.62 1.67; O 1.16 1.97 2.34; Si 3.30 -0.36 -0.34; O 0.55 3.23 -1.12; Si -1.87 0.04 -3.04; O -2.90 0.70 -2.01"}, "highest_top": {"distance_from_the_lowest_site_Å": 4.6, "film's_bonds_changed_since_then": "none", "neighbours_Å": "O 1.94, O 1.99, O 2.42, O 2.53", "guest's_Bader_charge_e": 0.84, "cell's_moment_μB": 3.0, "guest's_Hirshfeld_moment_μB": 2.84, "highest_filled_level": {"over_the_film's_valence_edge_eV": 2.99, "share_on_the_guest": 0.87}, "lowest_empty_level": {"over_the_film's_valence_edge_eV": 4.82, "share_on_the_guest": 0.51}, "film's_strain_energy_eV": 0.75, "atoms_within_3.6_Å_of_the_guest_xyz": "O -0.34 -1.57 -1.10; O -0.64 1.54 1.08; O -0.59 -1.71 1.60; O -1.64 1.42 -1.31; Si -0.34 -2.58 0.24; O 1.11 0.14 2.43; Si -1.06 2.48 -0.22; Si 0.45 1.61 2.34; Si -1.09 -1.75 -2.59; O 0.25 3.21 -0.82; Si -1.15 1.23 -2.86; O 0.42 1.67 -2.92; O 1.12 -3.23 0.19; O -3.14 -1.43 0.19; O -1.31 -0.31 -3.25; O 1.50 2.66 1.85"}, "hops": [{"top_eV": 0.75, "neighbours_at_the_top_Å": "O 1.94, O 1.99, O 2.42, O 2.53", "next_site_eV": 0.15, "neighbours_there_Å": "O 2.01, O 2.10, O 2.24, O 2.29, O 2.53", "guest_moves_Å": 5.6, "film's_largest_move_Å": 0.4, "lesser_sites_passed": 4}, {"top_eV": 0.33, "neighbours_at_the_top_Å": "O 2.06, O 2.14, O 2.18", "next_site_eV": 0.11, "neighbours_there_Å": "O 2.19, O 2.25, O 2.28, O 2.44, O 2.48", "guest_moves_Å": 2.7, "film's_largest_move_Å": 0.4, "lesser_sites_passed": 2}, {"top_eV": 0.36, "neighbours_at_the_top_Å": "O 2.08, O 2.26, O 2.29", "next_site_eV": 0.07, "neighbours_there_Å": "O 2.21, O 2.23, O 2.25, O 2.27", "guest_moves_Å": 2.3, "film's_largest_move_Å": 0.3}, {"top_eV": 0.66, "neighbours_at_the_top_Å": "O 2.06, O 2.24, O 2.41", "next_site_eV": 0.61, "neighbours_there_Å": "O 2.02, O 2.06", "guest_moves_Å": 2.9, "film's_largest_move_Å": 0.3}], "film's_bonds_changed_at_the_end": "none", "lasting_change_in_the_film_eV": 0.0}}, "cell 2": {"search": "204 pulls and 7 bands met 65 sites and 24 converged saddles, in 6,067 force calls, of which the last 4,068 gained little or nothing.", "barrier_eV": {"r²SCAN": 0.77, "r²SCAN+rVV10": 0.77, "PBEsol": 0.71, "HSE06": 0.71, "DD-PBE0": 0.67}, "r²SCAN": {"lowest_site": {"film's_bonds_changed": "none", "neighbours_Å": "O 2.10, O 2.12, O 2.19, O 2.40", "guest's_Bader_charge_e": 0.86, "cell's_moment_μB": 3.0, "guest's_Hirshfeld_moment_μB": 2.89, "highest_filled_level": {"over_the_film's_valence_edge_eV": 3.54, "share_on_the_guest": 0.9}, "film's_strain_energy_eV": 0.52, "atoms_within_3.6_Å_of_the_guest_xyz": "O -1.63 -0.93 -0.95; O 0.91 1.76 0.76; O 1.39 -1.52 -0.75; O -1.58 1.26 1.28; Si -0.47 2.43 1.40; O 2.49 -0.51 1.45; Si 2.79 -1.39 0.10; Si -1.61 -0.96 -2.62; Si -2.66 -1.81 -0.02; O -2.76 -1.07 1.39; O -0.15 -1.56 -2.95; Si 1.10 -2.29 -2.20; Si -2.57 0.28 2.20; Si 2.29 2.63 0.40"}, "highest_top": {"distance_from_the_lowest_site_Å": 9.1, "film's_bonds_changed_since_then": "none", "neighbours_Å": "O 2.10, O 2.32, O 2.35, O 2.38, O 2.49, Si 2.53", "guest's_Bader_charge_e": 0.86, "cell's_moment_μB": 3.0, "guest's_Hirshfeld_moment_μB": 2.87, "highest_filled_level": {"over_the_film's_valence_edge_eV": 3.31, "share_on_the_guest": 0.92}, "lowest_empty_level": {"over_the_film's_valence_edge_eV": 4.66, "share_on_the_guest": 0.38}, "film's_strain_energy_eV": 0.57, "atoms_within_3.6_Å_of_the_guest_xyz": "O -1.74 -0.70 0.94; O 0.89 -2.10 -0.46; O 1.88 0.04 -1.42; O -0.42 -0.83 -2.19; O 0.08 0.26 2.47; Si 1.08 -1.31 -1.88; Si -1.53 0.19 2.33; O 1.61 -1.84 2.10; Si 2.06 -2.40 0.67; Si 3.27 -0.04 -0.53; O 1.12 3.01 0.89; O 3.10 1.18 0.49; O -2.12 1.65 2.06; Si 1.37 -0.58 3.07; O -2.55 0.65 -2.27; Si -1.44 -0.05 -3.19; Si -3.06 -1.66 0.58"}, "hops": [{"top_eV": 0.68, "neighbours_at_the_top_Å": "O 2.10, O 2.17, O 2.37, O 2.56", "next_site_eV": 0.47, "neighbours_there_Å": "O 2.03, O 2.13, O 2.14, O 2.56", "guest_moves_Å": 2.6, "film's_largest_move_Å": 0.2}, {"top_eV": 0.61, "neighbours_at_the_top_Å": "O 2.08, O 2.18, O 2.25", "next_site_eV": 0.11, "neighbours_there_Å": "O 1.99, O 2.01", "guest_moves_Å": 4.4, "film's_largest_move_Å": 0.4, "lesser_sites_passed": 2}, {"top_eV": 0.69, "neighbours_at_the_top_Å": "O 2.13, O 2.22, O 2.25, O 2.25, Si 2.53", "next_site_eV": 0.42, "neighbours_there_Å": "O 1.90, O 2.02, O 2.17", "guest_moves_Å": 3.7, "film's_largest_move_Å": 0.4, "lesser_sites_passed": 1}, {"top_eV": 0.77, "top_is": "a site with next to no barrier beside it", "neighbours_at_the_top_Å": "O 2.10, O 2.32, O 2.35, O 2.38, O 2.49, Si 2.53", "next_site_eV": 0.47, "neighbours_there_Å": "O 2.13, O 2.17, O 2.20", "guest_moves_Å": 2.3, "film's_largest_move_Å": 1.2, "lesser_sites_passed": 1}], "film's_bonds_changed_at_the_end": "none", "lasting_change_in_the_film_eV": 0.0}}}, "run_times": ["further relaxations at one charge, in r²SCAN at the searches' cutoff, in our DFT code, 2 runs (109 atoms): 254 to 262 s each on one H100.", "a stretch of the search for hops, in r²SCAN at the searches' cutoff, in our DFT code, 2 runs (109 atoms): 3,109 to 3,441 s each on one H100.", "single points in r²SCAN, with the search for lower states, in our DFT code, 6 runs (108 to 109 atoms): 167 to 1,411 s each on 8 vCPUs (AMD EPYC 9755).", "single points in r²SCAN, then r²SCAN+rVV10, then PBEsol, with the search for lower states, in our DFT code, 6 runs (109 atoms): 316 to 509 s each on 8 vCPUs (AMD EPYC 9755).", "single points in HSE06, then DD-PBE0, with the search for lower states, in our DFT code, 6 runs (109 atoms): 51 to 80 s each on one H100.", "relaxations of the film with the guest taken out, in r²SCAN at the searches' cutoff, in our DFT code, 2 runs (108 atoms): 145 to 153 s each on 4 vCPUs (AMD EPYC 9755)."]}